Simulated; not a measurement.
{"formula": "Ca2Ge7O16", "space_group": "P-4b2", "property": "point defect", "of": {"defect": "Cl on O's site", "site": ["O", "8i", 0.0678, 0.8598, 0.3387]}, "method": {"name": "HSE06 supercell at one k-point, with the atoms relaxed from where r²SCAN left them after a search in PBEsol, and corrected for its size, with r²SCAN's changes of energy in a larger supercell of 200 atoms", "program": "VASP 6.6.1, with our DFT code for the band gap and the permittivities, and pydefect 0.10.1 for the correction", "known_error": "Twenty donors' levels were 0.13 eV from measured ones on average, but the eight deeper than 0.1 eV were 0.3 off and the worst 1.2; those tests had no larger supercell and no relaxation in the hybrid."}, "notes": ["Only the nearest neighbours are listed, so longer bonds may be left out. An element's sites are numbered in the order in which the structure lists them.", "The remaining notes are on the crystal's structure and ground state.", "The gap in r²SCAN is typically 20 to 30% too narrow, by our tests."], "caution": "Some of these results are doubtful; see the notes after them.", "structure": {"cell": {"a": 11.372, "c": 4.651}, "sites": [["Ca", "4g", 0.1648, 0.6648, 0], ["Ge", "2d", 0, 0.5, 0.5], ["Ge", "4g", 0.3664, 0.8664, 0], ["Ge", "8i", 0.0666, 0.1875, 0.4904], ["O", "8i", 0.001, 0.3833, 0.2519], ["O", "8i", 0.0279, 0.2806, 0.7759], ["O", "8i", 0.0678, 0.8598, 0.3387], ["O", "8i", 0.1698, 0.2343, 0.2311]], "relaxed_in": "r²SCAN", "starting_structure": "a measured one from the Crystallography Open Database"}, "values": {"host_band_gap_eV": 5.1, "stable_charges": [1, -1], "transition_levels": [{"charges": "+1/-1", "above_valence_band_eV": 4.25, "below_conduction_band_eV": 0.85}]}, "ground_state": {"method": "r²SCAN", "program": "our DFT code", "energy_above_hull_meV_per_atom": 2, "magnetic_order": "none"}, "notes_on_the_results": {"notes": ["Charges from +1 to −1 were calculated, in a supercell of 100 atoms whose images lie 9.3 Å apart. There, at one mean-value k-point, away from Γ, VASP relaxed 38 defect structures with PBEsol, and then, with r²SCAN, the best at each charge that the defect held. A relaxation stops, often at its first step in the second functional, once it is predicted to gain under 4 meV more in the first or 8 meV in the second, and that gain is counted. One that runs out of steps may have up to 50 meV left. The size correction (after Kumagai and Oba) uses a static permittivity of 9.4 to 9.6 by axis. Each of three sites of O had its own search through the charges. The numbers here are for the site O3, on which the defect costs least in r²SCAN, to within 0.05 eV, at a charge of −1. Of the four sites that O has, only three were calculated.", "VASP then relaxed the perfect cell and three of the defect's structures in HSE06, on the same lattice. The perfect cell's atoms moved by up to 0.02 Å, which gained 0.05 eV, and the defect's structures were given the same moves beforehand. The valence-band top is the perfect cell's highest level, moved by r²SCAN's step from its k-point to the true top. The gap of 5.10 eV is HSE06's by our DFT code on r²SCAN's structure, plus the 0.05 eV by which relaxing widened it at the cell's k-point.", "With r²SCAN, VASP also relaxed the states that are stable or nearly so in a larger supercell, of 200 atoms whose images lie 14.7 Å apart, and corrected them likewise. That changed their energies by +0.02 eV at +1, +0.02 eV at 0 and +0.01 eV at −1. HSE06 wasn't run in that cell, and its energies at those charges are given the same changes.", "As the Fermi level rises through the gap, the defect's charge goes from +1 to −1. (+1/−1) lies 4.25 eV above the valence-band top and 0.85 eV below the conduction-band bottom. It takes more than one electron at once (negative U), and there the charge 0 lies 0.70 eV higher.", "Counting from the valence-band top, the study from r²SCAN's energies, in HSE06's gap of 5.05 eV on r²SCAN's structure, has (+1/−1) at 4.13 eV.", "At a charge of +1, it has 2 Ge at 2.18 to 2.51 Å and 1 Ca at 3.13 Å, where O had 2 Ge at 1.77 Å and 1 Ca at 2.94 Å, and lies 0.4 Å off the site. At a charge of −1, it has 2 Ge at 2.54 to 2.75 Å and 4 O at 2.82 to 3.06 Å, where O had 2 Ge at 1.77 Å and 1 O at 2.95 Å, and lies 1.9 Å off the site.", "The defect's own relaxation in HSE06 gained 0.02 eV at +1, 0.01 eV at 0 and 0.02 eV at −1.", "The levels on the other sites are only for information, and are from r²SCAN's energies in the first supercell, counted from HSE06's valence-band top. On O2 it costs 1.22 eV more in mid-gap, and has (+1/−1) at 3.92 eV. On O1 it costs 1.36 eV more in mid-gap, and has (+1/−1) at 4.17 eV.", "HSE06 often makes so wide a gap too narrow, by a few tenths of an eV or, in the widest, by over 2 eV, so levels may lie further from one edge or both than is given, and one just inside the true gap may be missed."]}, "run_times": {"this_property": ["Our DFT code, r²SCAN single point (50 atoms, 16 k-points): 20 s on 4 vCPUs (AMD EPYC).", "Our DFT code, HSE06 single point with band energies (50 atoms, 8 k-points, bands at 3 k-points): 2.9 min on 16 vCPUs (AMD EPYC).", "Our DFT code, r²SCAN single point with band energies (50 atoms, 32 k-points, bands at 4 k-points): 15 s on 16 vCPUs (AMD EPYC).", "Our DFT code, r²SCAN DFPT Γ-point phonons, permittivity and Born charges with their ground state (50 atoms, 16 k-points, further k-points of its own for the field's response): 3.5 min on 16 vCPUs (AMD EPYC).", "pydefect, finite-size charge corrections, 49 runs: 2 to 5 s each on 4 vCPUs, summing to 2.0 min.", "Its runs, timed or not, include those on the perfect crystal, and the semilocal search for the defect's structures."]}}